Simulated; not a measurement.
{"formula": "Ta5Si3", "space_group": "I4/mcm", "property": "plasma frequency and Fermi velocity", "method": {"name": "r²SCAN", "program": "The DFT code and BoltzTraP2 26.3.1", "known_error": "In our tests on 28 metals, its plasma frequencies missed the measured ones by 13% in the median and were mostly too high, most of all in the magnets Fe and FeSn, at 1.7 and 2.6 times the measured."}, "notes": ["BoltzTraP2 interpolated the bands from 1595 irreducible k-points. The sums over the Fermi surface are at 300 K, without spin–orbit coupling. The plasma frequency is Drude's, unscreened. All electrons are taken to have one mean free path λ, which isn't calculated. Correlations that make electrons heavier are left out.", "The remaining notes are on the crystal's structure and ground state.", "A real form can lie above another if it is made at high pressure or temperature. DFT can also misrank two forms, as r²SCAN puts rutile above anatase, and hcp Co above bcc."], "caution": "The crystal's structure or ground state is in some doubt; see the notes after the results.", "structure": {"cell": {"a": 9.957, "c": 5.094}, "sites": [["Ta", "4b", 0, 0.5, 0.25], ["Ta", "16k", 0.075, 0.2198, 0], ["Si", "4a", 0, 0, 0.25], ["Si", "8h", 0.1653, 0.6653, 0]], "relaxed_in": "r²SCAN", "starting_structure": "a measured one from the Crystallography Open Database"}, "values": {"plasma_frequency_eV": 2.5, "rms_fermi_velocity_1e5_m_per_s": 3.04, "resistivity_times_mean_free_path_1e-16_ohm_m2": 26.7, "lowest_plasma_frequency_eV": 2.33, "highest_plasma_frequency_eV": 2.81, "resistivity_times_mean_free_path_along_best_axis_1e-16_ohm_m2": 24.1, "resistivity_times_mean_free_path_along_worst_axis_1e-16_ohm_m2": 28.2}, "ground_state": {"method": "r²SCAN", "program": "dft", "energy_above_hull_meV_per_atom": 53, "magnetic_order": "none"}, "notes_on_the_results": {"notes": ["The plasma frequency is 2.33 eV in the ab plane and 2.81 along c, with a root mean square of 2.50.", "The resistivity times λ is 28.2 × 10⁻¹⁶ Ω m² in the ab plane and 24.1 along c, with a harmonic mean of 26.7.", "The remaining notes are on the crystal's structure and ground state.", "The crystal lies 53 meV per atom above another structure of this formula, a measured one (COD 1528331) in space group I4/mcm too but with its atoms arranged differently.", "Spin–orbit coupling takes the ground state's density of states at the Fermi level from 0.42 to 0.33 per eV per atom."]}, "run_times": {"this_property": ["r²SCAN single point with band energies, 10 runs (16 atoms, 180 k-points): from 13 s (bands at 110 k-points) to 79 s (bands at 797 k-points) on 16 vCPUs, summing to 5.6 min.", "BoltzTraP2, band interpolation and Boltzmann transport, 5 runs (16 atoms): from 2 s (9 bands, 42 irreducible k-points) to 18 s (9 bands, 1,595 irreducible k-points) on 4 vCPUs (Intel Xeon), summing to 30 s.", "Together these used 92 vCPU-minutes."]}}